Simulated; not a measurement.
{"formula": "RbSbS2", "space_group": "P-1", "property": "point defect", "of": {"defect": "interstitial S"}, "method": {"name": "r²SCAN+rVV10 supercell at one k-point, searched from several starting structures in PBEsol, corrected for its size, and set against HSE06's band edges", "program": "VASP 6.6.1, with our DFT code for the band edges and the permittivity, and pydefect 0.10.1 for the correction"}, "notes": ["Charges from +2 to −2 were calculated, in a supercell of 48 atoms whose images lie 10.2 Å apart. There, at one mean-value k-point, away from Γ, VASP relaxed 16 defect structures with PBEsol, and then, with r²SCAN+rVV10, the best at each charge that the defect held. A relaxation stops, often at its first step in the second functional, once it is predicted to gain under 4 meV more in the first or 8 meV in the second, and that gain is counted. One that runs out of steps may have up to 50 meV left. The size correction (after Kumagai and Oba) uses a static permittivity of 6 to 46 by axis.", "Only its likeliest places were calculated, so a lower one may have been missed. Only the nearest neighbours are listed, so longer bonds may be left out. HSE06 often makes so wide a gap too narrow, by a few tenths of an eV or, in the widest, by over 2 eV, so levels may lie further from one edge or both than is given, and one just inside the true gap may be missed. The edges' error also passes into the formation energies of charged states, and of those with a shallow or localised carrier.", "The remaining notes are on the crystal's structure and ground state.", "A measured crystal that otherwise matches it is reported with a distortion to a lower symmetry, which the calculated one lacks.", "The gap in r²SCAN+rVV10 is typically 20 to 30% too narrow, by our tests."], "caution": "The crystal's structure or ground state is in some doubt; see the notes after the results.", "values": {"host_band_gap_eV": 2.69, "stable_charges": [2, 0, -2], "further_charges_may_be_stable": true, "transition_levels": [{"charges": "+2/0", "above_valence_band_eV": 0.59, "below_conduction_band_eV": 2.1}, {"charges": "0/-2", "above_valence_band_eV": 1.72, "below_conduction_band_eV": 0.98}], "formation_energy_with_fermi_level_at_valence_band_top_eV": {"+2": -0.39, "+1": 0.2, "0": 0.79, "-2": 4.22}, "formation_energy_with_fermi_level_in_mid_gap_eV": 0.79, "growth_for_these_energies": {"favours_the_defect": "most", "chemical_potentials_from_elements_at_0_K_eV": {"S": -0.03}, "in_equilibrium_with": ["solid Rb₃SbS₄ from the Materials Project", "solid RbSb₂S₄ (structure by analogy)"]}, "opposite_growth": {"chemical_potentials_from_elements_at_0_K_eV": {"S": -0.77}, "in_equilibrium_with": ["elemental Sb", "solid Rb₃SbS₃ from the Materials Project"], "adds_to_formation_energy_eV": 0.75}}, "structure": {"cell": {"a": 6.45, "b": 6.467, "c": 12.095, "alpha": 101.11, "beta": 99.47, "gamma": 103.97}, "sites": [["Rb", "2i", 0.1702, 0.4361, 0.3466], ["Rb", "2i", 0.2118, 0.8907, 0.0778], ["Sb", "2i", 0.2843, 0.9877, 0.5868], ["Sb", "2i", 0.3051, 0.4161, 0.8463], ["S", "2i", 0.2611, 0.0235, 0.8179], ["S", "2i", 0.2915, 0.3754, 0.6239], ["S", "2i", 0.3056, 0.4226, 0.0922], ["S", "2i", 0.3285, 0.983, 0.3665]], "relaxed_in": "r²SCAN+rVV10", "starting_structure": "a calculated one from the Materials Project"}, "ground_state": {"method": "r²SCAN+rVV10", "program": "our DFT code", "energy_above_hull_meV_per_atom": 0, "magnetic_order": "none"}, "notes_on_the_results": {"notes": ["Aligned by the mean electrostatic potential, HSE06's valence-band top lies 0.31 eV below r²SCAN+rVV10's, and its conduction-band bottom 0.26 eV above r²SCAN+rVV10's, whose gap is 2.13 eV with the supercell's settings. These values leave out spin–orbit coupling, which hardly changes the ground state's gap. Unless it is said below, a deep level stays put while those edges move, so its depth changes by that edge's shift.", "The level (+2/0) takes more than one electron at once, but there the charge +1 lies 0.00 eV higher, so near that a negative U isn't shown. The level (0/−2) takes more than one electron at once (negative U), and there the charge −1 lies 0.41 eV higher with its hole self-trapped (and its self-interaction taken out).", "At a charge of −2, it has 2 Sb at 2.55 to 2.68 Å, 2 S at 2.97 to 3.01 Å and 3 Rb at 3.20 to 3.44 Å, and 3 S atoms have moved 0.7 to 0.9 Å away from it. At a charge of 0, it has 1 S at 2.07 Å, and one S atom has moved 1.0 Å away from it. At a charge of +2, it has 2 S at 2.07 Å, and one S atom has moved 0.8 Å towards it.", "From its element at 0 K, whatever else that would form, it costs 0.03 eV less.", "The following capture's numbers are only for information, and aren't settled, since one of its two states is never stable. At a charge of −1 the defect can capture an electron from the conduction-band bottom, which frees 1.39 eV. The atoms then move, by 6.8 amu^½ Å in mass-weighted distance, and give 0.73 eV to phonons, so the emission peaks at 0.66 eV. Of that relaxation, 0.30 eV is the correction for the cell's size, mostly for the ions' polarisation beyond it. The motion and its forces are only those within the cell. By the forces that set off that motion, the phonons' mean energy is 17 meV, and so the Huang–Rhys factor is 43. That makes the band 0.26 eV wide at half its height in the cold, and 0.47 eV at 300 K. The two states' parabolas cross 0.15 eV up, which is the classical barrier to capture without light. Any error in HSE06's gap passes into these energies. This capture is at the level (−1/−2), 1.31 eV above the valence-band top and 1.39 eV below the conduction-band bottom. That isn't among the levels above, since the state at a charge of −1 misses being stable by 0.41 eV where it comes nearest. In that state the hole traps itself. 44% of its orbital is on one S, with 23% in all on two Sb and 8% on another S, up to 5.0 Å away. The first S's 2 bonds to Sb, of 2.55 to 2.68 Å, lengthen by between 0.11 and 0.14 Å, and its 3 bonds to Rb, of 3.20 to 3.44 Å, change by between −0.01 and +0.09 Å. Another bond of 2.81 Å, between one S and one Sb, shortens by 0.17 Å.", "With the Fermi level at the valence-band top, the formation energy is 2.92 eV at a charge of −1. By these runs that charge is never stable.", "With the Fermi level less than 0.20 eV above the valence-band top, or less than 0.58 eV below the conduction-band bottom, its energy is below zero, so it would form until it had pushed the Fermi level back.", "The remaining notes are on the crystal's structure and ground state.", "Only estimates put some other structures of this formula higher, so one may still be lower. They rest partly on a stored DFT result in our DFT code's r²SCAN, shifted by a fit to the scale of our DFT code's r²SCAN+rVV10, and partly on a structure that a learned potential relaxed, and DFT didn't."], "on_the_method": {"known_error": "This sort of defect wasn't checked systematically, but donors' levels deeper than 0.1 eV were 0.4 eV from measured ones on average, and anion vacancies' 0.6 eV; formation energies were 0.5 eV off for Schottky and Frenkel pairs, nearly all in halides, and a like calculation of neutral oxygen vacancies was 0.8 eV off."}}, "run_times": {"this_property": ["Our DFT code, r²SCAN single point (16 atoms, 24 k-points): 12 s on 4 vCPUs (AMD EPYC).", "Our DFT code, r²SCAN single point (16 atoms, 100 k-points): 13 s on 16 vCPUs (AMD EPYC).", "Our DFT code, r²SCAN single point with band energies, 3 runs (16 atoms, 24 k-points): from 10 s (bands at 15 k-points) to 16 s (bands at 109 k-points) on 16 vCPUs (AMD EPYC), summing to 38 s.", "Our DFT code, HSE06 single point with band energies (16 atoms, 24 k-points, bands at 4 k-points): 2.9 min on 32 vCPUs (Intel Xeon).", "Our DFT code, r²SCAN single point with band energies (16 atoms, 50 k-points, bands at 4 k-points): 7 s on 16 vCPUs (AMD EPYC).", "Our DFT code, r²SCAN DFPT Γ-point phonons, permittivity and Born charges with their ground state (16 atoms, 40 k-points, further k-points of its own for the field's response): 43 s on 16 vCPUs (AMD EPYC).", "Our DFT code, r²SCAN DFPT Γ-point phonons with their ground state (16 atoms, 160 k-points): 4.2 min on 16 vCPUs (Intel Xeon).", "pydefect, finite-size charge corrections, 22 runs: 2 to 4 s each on 4 vCPUs, summing to 52 s.", "Its runs, timed or not, include those on the perfect crystal, and any on an element, but not those behind its hull of competing phases."]}}